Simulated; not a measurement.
{"material": "amorphous Si₆₀Ca₃₃Al₇ oxynitride with 8% N", "family": "silicate glasses and oxynitrides", "design": {"base": "Si", "second": "Al", "second_percent": 7, "third": "Ca", "third_percent": 33, "fourth": null, "fourth_percent": 0, "nitrogen": 8}, "nominal_atomic_percent": {"Al": 2.72, "Ca": 12.83, "N": 4.89, "O": 56.23, "Si": 23.33}, "method": "One cell of this glass, which learned potentials quenched from the melt and DFT then relaxed. One cell's values scatter about the glass's. Springs kept the hot anions from pairing. So fast a quench leaves more disorder than a real glass has, and the composition may really crystallise or unmix. VASP then calculated the cells in r²SCAN+rVV10 at one k-point, without spin. A cell counts as relaxed if no force is over 0.15 eV/Å. A learned potential proposes how the ions follow a strain or a field, and directions in which it slides are pinned. That can leave one cell's modulus a fifth too high. The moduli are Voigt's averages, an upper bound. Neighbours are counted within 1.32 times the cation's usual distance to its three nearest anions, and their means are over the cations. The mean bond length averages each kind of bond's median. The formation energy is from the elements' crystals and molecules, whose runs had their own cutoff and k-meshes, with no correction. The electrons' responses are plain r²SCAN's. The spectrum is of independent electrons on a finer mesh, with the empty bands raised by HSE06's shift. Tauc's line is fitted where α is 30,000 to 200,000 per cm, and no gap is given where it ends well below the cells' lowest transitions. The index is at 633 nm, from ε∞ in a finite field, with that spectrum's dispersion.", "check_against_measurements": {"summary": "Against measurements on dense films and bulk glasses of oxides and oxynitrides, this method's mean error, and its root-mean-square error in a change, were: density 1% low and 5% (45 cases); Young's modulus 18% low and 21% (29 cases); index 1% high and 3% (34 cases); dielectric constant κ 3% low and 37% (76 cases); Tauc gap 13% low and 23% (31 cases, and 1 with no value). Over amorphous materials of all sorts, they were 1% high and 2% for 50 bond lengths, and 1% high and 13% for 53 coordination numbers. No formation energy or thermal conductivity was compared.", "properties": {"density": {"bar": "met", "least_change_taken_as_resolved": "12%"}, "Young's modulus": {"bar": "missed, with an error in a change of 21% (23% among films), against a bar of 11% and 64% for predicting no change", "least_change_taken_as_resolved": "26%"}, "refractive index": {"bar": "missed, with an error in a change of 4.1% among films, against a bar of 3.5% and 19% for predicting no change", "least_change_taken_as_resolved": "7%"}, "dielectric constant κ": {"bar": "missed, with an error in a change of 37% (45% among films), against a bar of 15% and 90% for predicting no change", "least_change_taken_as_resolved": "57%"}, "Tauc gap": {"bar": "missed, with an error in a change of 23%, against a bar of 9% and 39% for predicting no change", "least_change_taken_as_resolved": "26%"}, "mean bond length": {"bar": "missed, with an error in a change of 2.7% among films, against a bar of 2% and 22% for predicting no change", "least_change_taken_as_resolved": "4%"}, "mean coordination number": {"bar": "missed, with an error in a change of 13% (15% among films), against a bar of 10% and 69% for predicting no change", "least_change_taken_as_resolved": "17%"}}}, "atoms_in_the_cell": {"Al": 3, "Ca": 13, "N": 5, "O": 56, "Si": 23}, "density_g_per_cm3": 2.671, "youngs_modulus_gpa": 75.269, "mean_coordination": 4.667, "mean_bond_length_angstrom": 1.961, "formation_energy_ev_per_atom": -2.966, "static_dielectric_constant": 7.365, "refractive_index": 1.623, "tauc_gap_ev": 6.064, "bulk_modulus_gpa": 46.676, "shear_modulus_gpa": 30.566, "electronic_dielectric_constant": 2.589, "hse06_gap_between_levels_at_gamma_ev": 4.683, "failures": [], "structure_from_the_learned_potential": {"cubic_cell_side_angstrom": 11.151, "positions_angstrom": {"Al": [[1.35, 5.287, 7.813], [5.28, 3.293, 7.209], [3.556, 9.308, 1.445]], "Ca": [[3.027, 1.738, 10.9], [9.67, 2.553, 8.731], [2.39, 10.141, 9.246], [9.237, 1.001, 3.955], [8.968, 10.337, 9.688], [3.838, 5.188, 1.228], [0.958, 10.735, 2.028], [6.193, 3.159, 10.938], [6.481, 9.551, 3.79], [9.402, 7.672, 1.998], [5.531, 6.325, 6.601], [5.349, 0.735, 6.025], [0.748, 6.713, 11.082]], "N": [[10.259, 3.432, 0.361], [1.03, 1.945, 1.042], [6.654, 10.621, 9.119], [8.833, 9.495, 7.432], [3.576, 2.504, 6.609]], "O": [[2.626, 3.742, 4.085], [5.493, 4.619, 8.342], [2.397, 1.236, 8.786], [4.747, 2.283, 4.27], [6.131, 0.952, 2.513], [2.588, 10.394, 0.445], [8.597, 10.208, 2.958], [0.53, 4.733, 5.216], [8.269, 0.984, 7.71], [9.787, 6.111, 0.446], [4.57, 8.955, 9.725], [9.798, 4.992, 7.101], [5.129, 1.054, 0.096], [7.848, 7.138, 6.249], [7.727, 7.602, 3.529], [5.455, 8.09, 5.333], [0.999, 6.823, 6.91], [4.555, 6.307, 10.081], [0.147, 5.692, 9.083], [2.987, 8.28, 6.112], [7.727, 1.965, 9.879], [9.02, 7.126, 8.578], [1.165, 3.457, 7.702], [7.654, 4.482, 0.706], [0.479, 7.85, 1.956], [0.839, 9.659, 6.557], [9.735, 0.87, 1.543], [7.437, 10.89, 0.646], [0.803, 8.012, 4.576], [7.489, 11.062, 5.422], [5.137, 3.464, 1.927], [9.648, 9.536, 0.588], [4.708, 9.813, 7.308], [10.006, 0.32, 6.055], [2.068, 6.144, 3.309], [10.438, 0.933, 10.129], [4.389, 10.368, 4.8], [5.199, 9.897, 1.661], [3.018, 5.376, 8.243], [1.271, 1.109, 6.436], [9.594, 6.112, 4.618], [2.645, 8.887, 2.904], [4.664, 4.544, 5.685], [9.185, 3.552, 5.098], [6.545, 8.058, 8.191], [5.668, 1.818, 8.155], [1.704, 4.735, 0.658], [0.42, 11.12, 4.145], [2.247, 7.878, 9.74], [4.002, 3.83, 10.382], [7.234, 2.856, 3.633], [3.681, 7.653, 0.792], [0.362, 4.103, 2.757], [6.785, 3.068, 6.238], [8.944, 4.655, 9.52], [7.143, 5.266, 4.788]], "Si": [[1.387, 4.735, 3.823], [10.609, 1.729, 0.367], [8.039, 6.635, 4.714], [10.104, 4.859, 5.509], [1.53, 7.738, 3.155], [5.753, 2.462, 2.987], [5.894, 0.11, 1.103], [9.083, 4.695, 0.097], [4.335, 9.129, 5.787], [8.825, 10.615, 1.443], [4.176, 4.947, 9.246], [6.943, 1.069, 8.804], [1.365, 8.142, 6.092], [7.522, 3.697, 4.982], [0.434, 11.07, 5.741], [8.106, 8.051, 7.574], [5.692, 9.427, 8.605], [3.723, 7.683, 10.315], [8.56, 10.905, 6.627], [3.785, 3.322, 5.136], [0.654, 3.628, 1.188], [9.766, 5.705, 8.595], [2.114, 2.113, 7.444]]}}, "structure_relaxed_by_dft": {"cubic_cell_side_angstrom": 11.124, "positions_angstrom": {"Al": [[1.338, 5.286, 7.811], [5.27, 3.309, 7.18], [3.55, 9.278, 1.466]], "Ca": [[3.047, 1.762, 10.903], [9.685, 2.546, 8.689], [2.364, 10.143, 9.261], [9.222, 1.005, 3.936], [8.921, 10.333, 9.663], [3.856, 5.178, 1.246], [0.988, 10.759, 2.043], [6.198, 3.141, 10.903], [6.486, 9.541, 3.777], [9.377, 7.664, 1.98], [5.472, 6.327, 6.567], [5.333, 0.73, 6.045], [0.754, 6.686, 11.068]], "N": [[10.256, 3.423, 0.339], [1.039, 1.935, 1.051], [6.622, 10.605, 9.078], [8.811, 9.469, 7.417], [3.563, 2.499, 6.599]], "O": [[2.624, 3.717, 4.047], [5.495, 4.645, 8.302], [2.401, 1.254, 8.798], [4.734, 2.248, 4.261], [6.129, 0.91, 2.505], [2.603, 10.378, 0.463], [8.611, 10.16, 2.942], [0.541, 4.704, 5.218], [8.237, 0.994, 7.684], [9.765, 6.088, 0.446], [4.544, 8.948, 9.7], [9.763, 4.967, 7.091], [5.14, 1.036, 0.083], [7.809, 7.122, 6.222], [7.7, 7.579, 3.5], [5.43, 8.083, 5.282], [0.981, 6.809, 6.902], [4.545, 6.311, 10.06], [0.135, 5.682, 9.075], [2.962, 8.258, 6.062], [7.744, 1.934, 9.878], [8.966, 7.098, 8.564], [1.149, 3.459, 7.712], [7.636, 4.448, 0.727], [0.482, 7.82, 1.946], [0.828, 9.65, 6.556], [9.721, 0.866, 1.53], [7.439, 10.831, 0.632], [0.759, 8.008, 4.567], [7.457, 11.029, 5.402], [5.112, 3.409, 1.908], [9.659, 9.507, 0.556], [4.677, 9.784, 7.272], [9.967, 0.329, 6.034], [2.062, 6.138, 3.33], [10.439, 0.92, 10.086], [4.369, 10.377, 4.774], [5.209, 9.834, 1.643], [3.012, 5.369, 8.221], [1.243, 1.125, 6.46], [9.578, 6.096, 4.608], [2.641, 8.87, 2.924], [4.657, 4.525, 5.651], [9.17, 3.528, 5.075], [6.503, 8.035, 8.157], [5.653, 1.862, 8.172], [1.725, 4.721, 0.668], [0.427, 11.12, 4.145], [2.219, 7.869, 9.717], [4.025, 3.833, 10.36], [7.218, 2.826, 3.614], [3.648, 7.634, 0.798], [0.346, 4.102, 2.748], [6.769, 3.044, 6.217], [8.907, 4.624, 9.502], [7.127, 5.243, 4.757]], "Si": [[1.382, 4.718, 3.815], [10.603, 1.723, 0.354], [8.021, 6.616, 4.692], [10.085, 4.838, 5.502], [1.516, 7.725, 3.161], [5.738, 2.419, 2.978], [5.896, 0.08, 1.086], [9.063, 4.671, 0.103], [4.303, 9.118, 5.743], [8.836, 10.577, 1.426], [4.182, 4.952, 9.22], [6.925, 1.081, 8.787], [1.336, 8.132, 6.081], [7.508, 3.676, 4.962], [0.427, 11.06, 5.743], [8.069, 8.028, 7.552], [5.659, 9.409, 8.571], [3.698, 7.678, 10.292], [8.528, 10.88, 6.611], [3.768, 3.298, 5.115], [0.663, 3.614, 1.187], [9.725, 5.686, 8.585], [2.111, 2.123, 7.45]]}}, "run_times": ["melt and quench on the learned potential PET-MAD-S 1.6 (with VASP's single points, to correct its pressure), 6 runs (98 to 103 atoms): 7,583 to 10,697 s each on 4 vCPUs (AMD EPYC).", "r²SCAN+rVV10 relaxation in VASP, 6 runs (98 to 103 atoms): 364 to 1,083 s each on 16 vCPUs (AMD EPYC, Intel Xeon).", "r²SCAN response to a field in VASP, 4 runs (100 to 103 atoms): 941 to 2,026 s each on 16 vCPUs (AMD EPYC, Intel Xeon).", "r²SCAN+rVV10 force constants in VASP, 4 runs (100 to 103 atoms): 545 to 1,341 s each on 16 vCPUs (AMD EPYC, Intel Xeon).", "r²SCAN+rVV10 elastic constants in VASP, 6 runs (98 to 103 atoms): 744 to 2,451 s each on 16 vCPUs (AMD EPYC, Intel Xeon).", "HSE06 levels in VASP, 4 runs (100 to 103 atoms): 184 to 235 s each on 16 vCPUs (AMD EPYC, Intel Xeon).", "r²SCAN optical spectrum in VASP, 4 runs (100 to 103 atoms): 563 to 987 s each on 16 vCPUs (AMD EPYC)."]}